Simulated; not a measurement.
{"formula": "C17H14N2O", "space_group": "P-1", "property": "band gap", "method": {"name": "HSE06, without phonons or spin–orbit coupling, but for the values that name the coupling", "program": "dft", "known_error": "In our tests on crystals of molecules or rare-gas atoms, HSE06's gap was 2 to 4.6 eV narrower than our G₀W₀'s and 3.8 narrower than one measured band gap, though 0.3 above one edge of absorption."}, "notes": ["HSE06's band edges were sought on its k-mesh, at points where the ground state's bands lie at or near their edges, and where its own levels pointed to a narrower gap. So a place that symmetry doesn't fix is usually taken from those bands, and is only rough.", "Coordinates of k are in the reciprocal axes of the conventional cell."], "structure": {"cell": {"a": 7.586, "b": 9.4, "c": 9.575, "alpha": 94.69, "beta": 96.58, "gamma": 106.46}, "sites": [["C", "2i", 0.0107, 0.4332, 0.2062], ["C", "2i", 0.0397, 0.5392, 0.323], ["C", "2i", 0.071, 0.3061, 0.0141], ["C", "2i", 0.1022, 0.7717, 0.9548], ["C", "2i", 0.1448, 0.4377, 0.1148], ["C", "2i", 0.1419, 0.2025, 0.4749], ["C", "2i", 0.1574, 0.2592, 0.9053], ["C", "2i", 0.2072, 0.6524, 0.347], ["C", "2i", 0.2354, 0.9092, 0.0334], ["C", "2i", 0.2954, 0.7423, 0.7677], ["C", "2i", 0.3103, 0.5543, 0.1388], ["C", "2i", 0.3424, 0.8848, 0.7243], ["C", "2i", 0.3407, 0.66, 0.2557], ["C", "2i", 0.3999, 0.6464, 0.7384], ["C", "2i", 0.3988, 0.1648, 0.3741], ["C", "2i", 0.4483, 0.3086, 0.3338], ["C", "2i", 0.4955, 0.9309, 0.6556], ["H", "2i", 0.0639, 0.4672, 0.6069], ["H", "2i", 0.0341, 0.1384, 0.53], ["H", "2i", 0.0798, 0.2344, 0.3781], ["H", "2i", 0.1939, 0.9298, 0.1365], ["H", "2i", 0.2255, 0.3024, 0.5449], ["H", "2i", 0.2351, 0.736, 0.4382], ["H", "2i", 0.2429, 1.0075, 0.978], ["H", "2i", 0.2605, 0.96, 0.7436], ["H", "2i", 0.375, 0.8969, 0.0501], ["H", "2i", 0.3633, 0.5355, 0.7718], ["H", "2i", 0.37, 0.3857, 0.3558], ["H", "2i", 0.4152, 0.5615, 0.0694], ["H", "2i", 0.4715, 0.748, 0.2763], ["H", "2i", 0.4649, 0.9585, 0.3772], ["O", "2i", 0.2523, 0.1077, 0.4422], ["N", "2i", 0.1382, 0.6946, 0.8389], ["N", "2i", 0.2322, 0.2189, 0.8176]], "relaxed_in": "r²SCAN+rVV10", "starting_structure": "a measured one from the Crystallography Open Database"}, "values": {"band_gap_eV": 4.1, "gap_type": "indirect", "valence_top_at": "zone-boundary point k = (0, 0.5, 0)", "conduction_bottom_at": "near k = (0.3, 0.14, 0.01)", "least_direct_gap_eV": 4.13, "least_direct_gap_at": "zone-boundary point k = (0, 0.5, 0)", "band_gap_with_spin_orbit_eV": 4.1}, "ground_state": {"method": "r²SCAN+rVV10", "program": "dft", "energy_above_hull_meV_per_atom": 205, "band_gap_eV": 3.39, "magnetic_order": "none"}, "notes_on_the_results": {"notes": ["Spin–orbit coupling doesn't change the gap in r²SCAN on this structure, and so is taken not to change HSE06's."]}, "run_times": {"this_property": ["HSE06 single point with band energies (68 atoms, 12 k-points, bands at 7 k-points): 31 s on 32 vCPUs (Intel Xeon).", "r²SCAN single point, 2 runs (68 atoms): 12 s (18 k-points) and 39 s (72 k-points) on 16 vCPUs (Intel Xeon).", "r²SCAN single point with band energies, 3 runs (68 atoms, 18 k-points): from 17 s (bands at 15 k-points) to 38 s (bands at 78 k-points) on 16 vCPUs (Intel Xeon), summing to 75 s.", "r²SCAN+SOC single point with band energies (68 atoms, 18 k-points, with a search for the band edges over many further k-points): 41 s on 16 vCPUs (Intel Xeon).", "Together these used 61 vCPU-minutes.", "Of these, the runs added for a study of the band edges with spin–orbit coupling (methods run: r²SCAN, r²SCAN+SOC) used 45 vCPU-minutes.", "A calculation may also rest on runs that weren't added for it."]}}